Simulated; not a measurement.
{"formula": "BiVO4", "space_group": "I4_1/a", "property": "the electronic and static permittivities, Born charges and optical vibrations at Γ", "method": {"name": "the dielectric response, starting from the crystal as relaxed in HSEsol", "program": "our DFT code", "run_in": "HSEsol", "by_quantity": ["birefringence: HSEsol, of the electrons alone, at long wavelengths; in size", "refractive index: HSEsol, of the electrons alone, at long wavelengths"], "in_general": "Perturbation theory gives the electronic permittivity and, except in most magnets, the Born charges. Where it can't take the ground state's functional, another stands in. Harmonic vibrations give the ions' part. Against measurements, r²SCAN's electronic permittivity was typically 5% off (HSE06's 2%), at worst 31% high or 66% low, and the top frequency 3%. Across 120 crystals, r²SCAN's static permittivity was typically 4% off below 20, and 21% above. Our DFT code gives the electrons' response and force constants. A repeat uses VASP. Our own scripts take slopes where runs give only forces or Berry phases, impose symmetry and sum rules, find the modes, and apply Gonze and Lee's formulas.", "caveats": ["Our DFT code calculated the response to a field and the vibrations at Γ by perturbation theory in HSEsol, for the relaxed crystal. The force constants come from a coarser k-mesh than usual, and are corrected by the change that r²SCAN shows between the two. The field's k-mesh was a little too coarse. So the response is corrected by two thirds of the change that r²SCAN shows from that mesh to a converged one, since HSE06's electronic permittivity changed by about that share in our tests.", "Those differ slightly, which adds to the error of any difference between the runs, and can by itself fail a check."]}, "values": {"electronic_permittivity": 6.02, "static_permittivity": 81.1, "refractive_index": 2.454, "birefringence": 0.172, "lowest_optical_vibration_at_Γ_in_cm⁻¹": 50, "highest_vibration_at_Γ_without_the_longitudinal_shift_in_cm⁻¹": 868, "highest_vibration_at_Γ_with_the_longitudinal_shift_in_cm⁻¹": 930}, "structure": {"origin_choice": 2, "cell": {"a": 5.071, "c": 11.5}, "sites": [["Bi", "4a", 0, 0.25, 0.125], ["V", "4b", 0, 0.25, 0.625], ["O", "16f", 0.1383, -0.0014, 0.2964]], "relaxed_in": "HSEsol", "starting_structure": "a calculated one from the Materials Project"}, "notes_on_the_results": {"notes": ["Our DFT code calculated the response to a field and the vibrations at Γ by perturbation theory in HSEsol, for the relaxed crystal. The force constants come from a coarser k-mesh than usual, and are corrected by the change that r²SCAN shows between the two. The field's k-mesh was a little too coarse. So the response is corrected by two thirds of the change that r²SCAN shows from that mesh to a converged one, since HSE06's electronic permittivity changed by about that share in our tests. Uncorrected, its mean is 5.94.", "Electronic permittivity ε∞, with the ions held: 6.30 in the plane of a and b and 5.46 along c, with a mean of 6.02. Well below the gap and above the vibrations, the mean gives a refractive index of 2.454, and the birefringence is 0.172, with the lower index for a field along c.", "Born charges in e, as means over directions: Bi +5.83, V +5.25 (principal values +4.18, +5.79 and +5.79), O −2.77 (principal values −5.11, −2.25 and −0.95).", "Static permittivity, with the ions free and the cell held: 74.1 in the plane of a and b and 95.1 along c, with a mean of 81.1. Of the 75.1 that the ions add to the mean, 41.1 comes from the vibration at 97 cm⁻¹ (kinetic energy 56% O, 26% Bi and 18% V) and 28.6 from that at 63 cm⁻¹ (35% O, 35% Bi and 30% V). The polar vibrations' mean frequency, weighted by what each adds and taken over inverse squares, is 80 cm⁻¹.", "Optical vibrations at Γ, without the longitudinal shift, run from 50 to 868 cm⁻¹, and number 33. The lowest one's kinetic energy is 74% Bi and 16% O, and the highest one's 100% O. With the field that a long polar wave brings, the highest frequency in any direction is 930 cm⁻¹, and that vibration's kinetic energy is 67% O and 32% V."]}, "run_times": {"this_calculation": ["Our DFT code, HSEsol DFPT Γ-point phonons with their ground state (12 atoms, 32 k-points): 15 min on 16 vCPUs (Intel Xeon).", "Our DFT code, r²SCAN DFPT Γ-point phonons with their ground state, 2 runs (12 atoms): 6 s (32 k-points) and 12 s (128 k-points) on 16 vCPUs (AMD EPYC).", "Our DFT code, HSEsol single point (12 atoms, 32 k-points): 17 s on 16 vCPUs (Intel Xeon).", "Our DFT code, HSEsol DFPT permittivity and Born charges with their ground state (12 atoms, 32 k-points): 3.6 min on 16 vCPUs (AMD EPYC).", "Our DFT code, r²SCAN DFPT permittivity and Born charges with their ground state (12 atoms, 32 k-points): 53 s on 4 vCPUs (AMD EPYC).", "Our DFT code, r²SCAN DFPT permittivity and Born charges with their ground state (12 atoms, 128 k-points, 128-point k-mesh for the density and further k-points of its own for the field's response): 8 s on 16 vCPUs (AMD EPYC).", "Together these used 5.1 vCPU-hours."]}}